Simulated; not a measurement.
{"formula": "MoCrRuPt", "space_group": "Pmmm", "property": "orbital make-up of the electronic states", "method": {"name": "r²SCAN, with Löwdin's projections of the states", "program": "our DFT code", "known_error": "In our tests on 61 crystals, our DFT code and VASP agreed within 0.05 eV on a centre and 1 point on a share nine times in ten, but another choice of orbitals often changes a share by 10 to 60% of itself, and typically moves a centre by 0.1 eV, or by 0.3 for an early metal's d and 0.7 for a metal's p."}, "notes": ["Our DFT code projects the states on free atoms' orbitals, made orthogonal by Löwdin's method, and our own script averages over energy, so counts and shares are approximate.", "A shell's centre is the mean energy of the middle 80% of its filled states, over all its element's atoms, and its marks are the means around their 10% and 90% points. Its count includes its share of the bonds, so a formally empty shell has one too.", "Energies are from the Fermi level, and states are counted down to −12 eV, or −17 for Mo 4d and Cr 3d. A shell may have gaps between its marks, so its centre is a mean and needn't be a level. Weight in a distant band can pull a mark far out, and the centre too.", "Densities of states are of both spins, and are converged to about 5%, except beside narrow peaks and in dips. Those at the Fermi level are averaged over about 0.1 eV, so beside a steep edge they take in its tail.", "The rest of the states lies in shells that aren't named, such as most elements' outer s, or in no orbital, as between the atoms. Most metals' empty p shells aren't projected on, so their neighbours' counts and shares take in part of that weight.", "These states are calculated without spin–orbit coupling, which would split Pt 5d.", "The remaining notes are on the crystal's structure and ground state.", "r²SCAN puts the magnetic metals Cr, Fe and Co too low in energy beside many of their compounds, so one that has been made can seem unstable, most of all where that element is among its competing phases.", "r²SCAN can give a metal moments that are too large, or that the real one lacks, and can choose the wrong order."], "structure": {"cell": {"a": 3.766, "b": 3.81, "c": 3.975}, "sites": [["Mo", "1a", 0, 0, 0], ["Cr", "1d", 0.5, 0, 0.5], ["Ru", "1f", 0.5, 0.5, 0], ["Pt", "1g", 0, 0.5, 0.5]], "relaxed_in": "r²SCAN", "starting_structure": "a calculated one from the Alexandria database"}, "values": {"filled_shells": {"Mo 4d": {"electrons_per_atom": 5.2, "centre_eV": -2.91, "lower_mark_eV": -5.7, "upper_mark_eV": -0.6}, "Cr 3d": {"electrons_per_atom": 5.0, "centre_eV": -2.07, "lower_mark_eV": -5.0, "upper_mark_eV": -0.5}, "Ru 4d": {"electrons_per_atom": 7.3, "centre_eV": -2.77, "lower_mark_eV": -5.4, "upper_mark_eV": -0.7}, "Pt 5d": {"electrons_per_atom": 8.8, "centre_eV": -4.31, "lower_mark_eV": -5.8, "upper_mark_eV": -1.6}}, "states_at_the_fermi_level_per_eV_per_atom": 0.72, "mean_states_per_eV_per_atom_in_ranges_from_the_fermi_level": {"−1.5 to 0 eV": 1.11, "−0.3 to 0 eV": 0.75, "0 to 0.3 eV": 0.69, "0 to 1.5 eV": 0.84}, "shares_at_the_fermi_level_percent": {"Cr 3d": 29, "Mo 4d": 27, "Ru 4d": 25, "Pt 5d": 8, "the rest": 12}, "states_at_the_fermi_level_per_eV_per_atom_of_its_element": {"Mo 4d": 0.78, "Cr 3d": 0.82, "Ru 4d": 0.71, "Pt 5d": 0.22}}, "ground_state": {"method": "r²SCAN", "program": "our DFT code", "energy_above_hull_meV_per_atom": 130, "magnetic_order": "ferrimagnetic"}, "notes_on_the_results": {"notes": ["Within 1.5 eV of the Fermi level the density of states, per eV and atom and averaged over about 0.1 eV, is highest (1.43) at −1.25 eV. Within 1.5 eV of the Fermi level it is lowest (0.64) at +0.45 eV."]}, "run_times": {"this_property": ["Our DFT code, r²SCAN single point with density of states (4 atoms, 810 k-points, 17×17×17 k-mesh for the density of states, spin-polarised): 26 s on 16 vCPUs (AMD EPYC)."]}}